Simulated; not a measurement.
{"material": "amorphous As₁₈Ge₁₄Se₆₈", "family": "selector and phase-change alloys", "design": {"base": "Se", "second": "Ge", "second_percent": 14, "third": "As", "third_percent": 18, "fourth": null, "fourth_percent": 0}, "nominal_atomic_percent": {"As": 18.0, "Ge": 14.0, "Se": 68.0}, "method": "One cell of this glass, which learned potentials quenched from the melt and DFT then relaxed. One cell's values scatter about the glass's. The melts were cooled under a load, which was chosen to bring six trial glasses near their measured densities. So fast a quench leaves more disorder than a real glass has, and the composition may really crystallise or unmix. VASP then calculated the cells in r²SCAN+rVV10 at one k-point, without spin. A cell counts as relaxed if no force is over 0.15 eV/Å. A learned potential proposes how the ions follow a strain or a field, and directions in which it slides are pinned. That can leave one cell's modulus a fifth too high. The moduli are Voigt's averages, an upper bound. Neighbours are counted within 0.4 Å of the sum of their covalent radii but not across four-membered rings, and their means are over the atoms. The mean bond length averages each kind of bond's median. The formation energy is from the elements' crystals and molecules, whose runs had their own cutoff and k-meshes, with no correction. The electrons' responses are plain r²SCAN's. The spectrum is of independent electrons on a finer mesh, with the empty bands raised by HSE06's shift. Tauc's line is fitted where α is 100,000 to 400,000 per cm. The index is at 1550 nm, from that spectrum alone. The index leaves out the defects' absorption, below the Tauc gap or under 0.25 eV in r²SCAN. A nearly gapless cell's index can be a fifth from the others'.", "check_against_measurements": {"summary": "Against measurements on chalcogenide films and glasses, this method's mean error, and its root-mean-square error in a change, were: density 3% low and 4% (32 cases, and 1 with no value); Young's modulus 14% low and 20% (32 cases); index 7% high and 11% (18 cases); dielectric constant κ 4% high and 24% (8 cases, and 2 with no value); Tauc gap 22% low and 29% (27 cases). Over amorphous materials of all sorts, they were 1% high and 2% for 50 bond lengths, and 1% high and 13% for 53 coordination numbers. Between like materials the Tauc gap did no better than predicting no change. There were too few cases to judge dielectric constant κ. No formation energy or thermal conductivity was compared.", "properties": {"density": {"bar": "met", "least_change_taken_as_resolved": "10%"}, "Young's modulus": {"bar": "missed, with an error in a change of 20%, against a bar of 13% and 44% for predicting no change", "least_change_taken_as_resolved": "22%"}, "refractive index": {"bar": "missed, with an error in a change of 11%, against a bar of 3.5% and 22% for predicting no change", "least_change_taken_as_resolved": "13%"}, "mean bond length": {"bar": "missed, with an error in a change of 2.7% among films, against a bar of 2% and 22% for predicting no change", "least_change_taken_as_resolved": "4%"}, "mean coordination number": {"bar": "missed, with an error in a change of 13% (15% among films), against a bar of 10% and 69% for predicting no change", "least_change_taken_as_resolved": "17%"}}, "failed": {"Tauc gap, between like materials": "an error in a change of 29%, against a bar of 9% and 24% for predicting no change"}}, "atoms_in_the_cell": {"As": 18, "Ge": 14, "Se": 68}, "density_g_per_cm3": 4.214, "youngs_modulus_gpa": 12.787, "mean_coordination": 2.46, "mean_bond_length_angstrom": 2.398, "formation_energy_ev_per_atom": -0.102, "static_dielectric_constant": 8.518, "refractive_index": 2.556, "tauc_gap_ev": 1.761, "bulk_modulus_gpa": 9.252, "shear_modulus_gpa": 5.036, "electronic_dielectric_constant": 6.345, "hse06_gap_between_levels_at_gamma_ev": 1.721, "failures": [], "structure_from_the_learned_potential": {"cubic_cell_side_angstrom": 14.495, "positions_angstrom": {"As": [[8.88, 10.596, 10.902], [10.681, 9.153, 13.064], [14.098, 12.654, 6.72], [11.273, 1.928, 1.814], [9.713, 8.845, 7.058], [6.957, 12.535, 5.024], [9.779, 5.596, 6.141], [5.488, 1.026, 6.527], [1.282, 6.215, 9.883], [5.091, 6.269, 2.302], [3.071, 9.351, 10.138], [6.806, 0.085, 13.139], [6.767, 11.523, 8.281], [5.343, 6.742, 5.607], [13.578, 8.765, 8.742], [12.761, 14.253, 13.448], [0.978, 10.755, 4.325], [11.217, 1.952, 10.892]], "Ge": [[11.34, 0.516, 7.27], [13.365, 9.596, 1.955], [3.398, 13.107, 13.528], [0.243, 2.913, 1.181], [4.855, 13.561, 10.163], [12.814, 7.782, 5.269], [1.93, 10.904, 0.674], [8.704, 3.668, 11.349], [3.962, 4.113, 6.548], [6.635, 5.399, 13.498], [13.635, 13.471, 10.036], [3.308, 4.133, 0.11], [9.375, 0.653, 4.322], [8.008, 13.405, 2.122]], "Se": [[6.43, 12.642, 11.72], [1.455, 12.943, 5.24], [4.789, 13.519, 5.467], [8.321, 9.766, 13.102], [3.747, 10.742, 13.63], [10.657, 6.832, 13.653], [4.557, 4.533, 12.659], [11.637, 5.814, 4.653], [0.152, 4.203, 6.386], [13.882, 3.001, 8.192], [8.867, 1.56, 10.34], [0.998, 10.25, 9.172], [14.181, 7.82, 3.282], [2.061, 2.133, 14.374], [3.051, 5.909, 5.315], [6.524, 11.693, 2.823], [5.694, 0.963, 9.004], [5.248, 7.13, 8.024], [3.278, 1.907, 6.078], [8.555, 13.405, 14.334], [13.3, 4.125, 14.23], [2.854, 10.534, 2.836], [8.462, 7.532, 5.459], [10.558, 6.817, 8.073], [14.125, 0.638, 11.639], [1.224, 4.209, 11.239], [11.728, 12.288, 12.424], [8.119, 3.548, 13.65], [13.64, 7.158, 10.53], [1.408, 13.2, 0.333], [0.115, 2.559, 4.639], [6.236, 4.513, 5.864], [10.902, 1.237, 13.226], [4.989, 14.412, 0.231], [3.563, 7.366, 0.758], [3.857, 4.518, 8.913], [4.697, 3.934, 2.008], [2.895, 14.066, 11.404], [13.734, 11.698, 2.945], [7.388, 6.785, 11.7], [11.539, 9.722, 5.68], [10.864, 2.47, 4.141], [7.368, 1.006, 3.095], [11.516, 2.835, 7.794], [10.135, 13.179, 3.214], [3.279, 8.463, 7.905], [0.19, 9.407, 14.477], [10.559, 8.847, 10.674], [1.744, 5.905, 0.525], [13.542, 1.023, 1.951], [0.962, 4.161, 3.075], [7.017, 6.717, 0.937], [2.186, 2.872, 9.546], [2.67, 7.403, 11.436], [11.392, 13.489, 9.114], [0.783, 13.872, 8.419], [13.615, 11.417, 11.256], [9.022, 0.394, 6.656], [7.107, 9.542, 9.607], [10.987, 9.576, 1.738], [10.638, 7.299, 1.528], [12.826, 14.373, 5.556], [6.65, 10.414, 6.143], [0.051, 7.55, 6.892], [4.395, 11.857, 8.611], [10.955, 4.359, 11.18], [7.162, 5.011, 10.167], [11.749, 4.266, 1.475]]}}, "structure_relaxed_by_dft": {"cubic_cell_side_angstrom": 14.5, "positions_angstrom": {"As": [[8.834, 10.457, 10.828], [10.809, 8.977, 12.879], [14.083, 12.74, 6.888], [11.373, 1.85, 1.807], [9.634, 8.749, 6.922], [6.964, 12.505, 5.133], [9.791, 5.522, 5.932], [5.462, 1.083, 6.609], [1.113, 6.182, 9.805], [5.21, 6.194, 2.3], [2.902, 9.382, 10.053], [7.111, 14.476, 13.19], [6.699, 11.468, 8.332], [5.305, 6.711, 5.621], [13.456, 8.774, 8.619], [12.491, 14.044, 13.577], [0.966, 10.753, 4.47], [11.215, 1.924, 11.025]], "Ge": [[11.345, 0.673, 7.318], [13.456, 9.741, 1.898], [3.619, 13.199, 13.703], [0.297, 2.921, 1.118], [4.854, 13.625, 10.254], [12.774, 7.8, 5.148], [2.142, 11.008, 0.879], [8.634, 3.615, 11.313], [3.856, 4.109, 6.613], [6.628, 5.439, 13.42], [13.532, 13.508, 10.164], [3.318, 4.199, 0.014], [9.456, 0.689, 4.34], [8.141, 13.339, 2.184]], "Se": [[6.43, 12.621, 11.761], [1.506, 12.897, 5.478], [4.827, 13.583, 5.479], [8.443, 9.615, 13.063], [4.021, 10.851, 13.908], [10.793, 6.711, 13.66], [4.484, 4.788, 12.578], [11.681, 5.795, 4.491], [0.191, 4.213, 6.283], [13.874, 3.145, 8.159], [8.923, 1.504, 10.288], [0.835, 10.298, 9.096], [14.19, 7.908, 3.193], [2.077, 2.205, 14.203], [3.008, 5.887, 5.288], [6.578, 11.705, 2.904], [5.736, 0.994, 9.088], [5.168, 7.167, 8.027], [3.211, 1.864, 6.193], [8.571, 12.936, 14.415], [13.326, 4.07, 14.15], [2.924, 10.497, 3.072], [8.448, 7.455, 5.258], [10.553, 6.722, 7.881], [14.028, 0.493, 11.951], [1.127, 4.252, 11.267], [11.471, 12.227, 12.296], [7.94, 3.456, 13.596], [13.447, 7.122, 10.37], [1.712, 13.331, 0.629], [0.188, 2.496, 4.581], [6.161, 4.483, 5.97], [10.751, 1.191, 13.31], [5.217, 0.175, 0.179], [3.622, 7.386, 0.872], [3.794, 4.539, 8.967], [4.757, 3.896, 1.877], [2.911, 14.019, 11.572], [13.843, 11.791, 3.018], [7.522, 6.748, 11.628], [11.453, 9.712, 5.568], [10.979, 2.47, 4.121], [7.497, 0.988, 3.005], [11.512, 2.994, 7.837], [10.221, 13.147, 3.355], [3.201, 8.488, 7.826], [0.401, 9.617, 0.009], [10.457, 8.663, 10.489], [1.796, 5.966, 0.575], [13.657, 0.977, 1.861], [1.007, 4.146, 3.022], [7.063, 6.746, 0.856], [2.172, 2.865, 9.639], [2.447, 7.448, 11.353], [11.323, 13.662, 9.18], [0.734, 13.972, 8.615], [13.408, 11.358, 11.176], [9.028, 0.528, 6.672], [6.954, 9.48, 9.655], [11.097, 9.744, 1.455], [10.624, 7.472, 1.45], [12.897, 14.487, 5.669], [6.503, 10.381, 6.191], [14.499, 7.588, 6.789], [4.349, 11.945, 8.675], [10.885, 4.338, 11.292], [7.181, 4.988, 10.075], [11.76, 4.199, 1.372]]}}, "run_times": ["melt and quench on a learned NEP in LAMMPS, and an anneal on PET-MAD-S 1.6, 6 runs (100 atoms): 838 to 1,051 s each on 4 vCPUs (AMD EPYC).", "r²SCAN+rVV10 relaxation in VASP, 6 runs (100 atoms): 551 to 1,561 s each on 16 vCPUs (AMD EPYC, Intel Xeon).", "r²SCAN response to a field in VASP, 4 runs (100 atoms): 1,511 to 2,165 s each on 16 vCPUs (AMD EPYC).", "r²SCAN+rVV10 force constants in VASP, 4 runs (100 atoms): 372 to 551 s each on 16 vCPUs (AMD EPYC, Intel Xeon).", "r²SCAN+rVV10 elastic constants in VASP, 6 runs (100 atoms): 614 to 1,094 s each on 16 vCPUs (AMD EPYC, Intel Xeon).", "HSE06 levels in VASP, 4 runs (100 atoms): 147 to 269 s each on 16 vCPUs (AMD EPYC).", "r²SCAN optical spectrum in VASP, 4 runs (100 atoms): 483 to 781 s each on 16 vCPUs (AMD EPYC, Intel Xeon)."]}